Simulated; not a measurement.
{"series": "The Au–Ca system: Hall coefficients", "what_changes": "the structure, and the share of Ca where the formulas differ", "about": "These values are gathered from the members' own records, and the series may have further members that aren't given here. A pair of members is compared in the methods that have both. The methods disagree on it if two put it in opposite orders, each by more than any stated margin, and it's otherwise too close to tell if one is within that margin. Signs are counted likewise. A percentage is null where the mean size is within the margin. Agreement between methods doesn't show that they're right.", "quantities": [{"quantity": "the mean weak-field Hall coefficient at 295 K, for equal mean free paths, in 1e-10 m³/C", "methods_and_checks": ["Plane-wave PAW DFT, on perfect crystals at zero pressure, some of which may really be disordered, or stable only at another pressure or temperature. The main method is r²SCAN. Every method takes the main one's 0 K lattice. The transport is semiclassical, and the scattering isn't calculated: all states are assumed to have equal paths. The mean is a third of the Hall tensor's trace, and is negative for electrons. Our Hall coefficients missed their lab check, which was fixed beforehand for equal paths. In 15 nonmagnetic compounds at room temperature, two of them silicides and none an aluminide, the main method's differed from the measured ones by a median 59%, with one sign wrong, and 5 of 14 elements' signs were wrong too. For equal times the compounds' differed by 57%, with no sign wrong. With the phonons' own scattering they differed by 39%, with no sign wrong, in the 14 that gave a value. Most of the measurements are of films or were read off figures, and three doubtful ones were left out. Other studies of three of our worst misses, which we looked for only afterwards, differ from those used by up to tenfold and lie nearer to ours, so these figures may overstate our errors up to twofold."], "members": [{"member": "CaAu5 (F-43m)", "r²SCAN": -1.21, "PBEsol": -1.31, "LAK": -0.798, "HSE06": -1.25, "r²SCAN with spin–orbit coupling": -1.92}, {"member": "CaAu2 (Imma)", "r²SCAN": -3.49, "PBEsol": -3.72, "LAK": -3.21, "HSE06": -3.81, "r²SCAN with spin–orbit coupling": -3.64}, {"member": "Ca3Au4 (R-3)", "note": "In HSE06 the program warned of a possible lower state, with a gap or unpaired spins, though true metals can get that warning too. None was searched for. In r²SCAN its bands' parts of the mean Hall coefficient for equal paths nearly cancel, so unequal scattering could change even its sign.", "r²SCAN": -2.86, "PBEsol": -2.91, "LAK": -3.33, "HSE06": -1.74, "r²SCAN with spin–orbit coupling": -1.69}, {"member": "CaAu (Cmcm)", "note": "For a field along at least one axis, the Hall coefficient's sign depends on the scattering.", "r²SCAN": -0.556, "PBEsol": -0.551, "LAK": -0.666, "HSE06": -0.319, "r²SCAN with spin–orbit coupling": -0.295}, {"member": "Ca5Au4 (P2_1/c)", "note": "In HSE06 the program warned of a possible lower state, with a gap or unpaired spins, though true metals can get that warning too. None was searched for. In r²SCAN its bands' parts of the mean Hall coefficient for equal paths nearly cancel, so unequal scattering could change even its sign. In r²SCAN with spin–orbit coupling the Hall tensor's terms change sharply with energy, which our row of energies may not resolve, so at 295 K it may be 10% off or more.", "r²SCAN": -2.2, "PBEsol": -3.19, "LAK": -2.12, "HSE06": -1.05, "r²SCAN with spin–orbit coupling": 0.668}, {"member": "Ca5Au3 (I4/mcm)", "note": "In HSE06 the program warned of a possible lower state, with a gap or unpaired spins, though true metals can get that warning too. None was searched for. For a field along at least one axis, the Hall coefficient's sign depends on the scattering.", "r²SCAN": -6.12, "PBEsol": -6.5, "LAK": -5.1, "HSE06": -6.17, "r²SCAN with spin–orbit coupling": -4.78}, {"member": "Ca5Au2 (C2/c)", "note": "In HSE06 the program warned of a possible lower state, with a gap or unpaired spins, though true metals can get that warning too. None was searched for. In r²SCAN its bands' parts of the mean Hall coefficient for equal paths nearly cancel, so unequal scattering could change even its sign.", "r²SCAN": -0.077, "PBEsol": 1.61, "LAK": -0.514, "HSE06": -1.46, "r²SCAN with spin–orbit coupling": -0.114}, {"member": "Ca3Au (Pnma)", "note": "In HSE06 the program warned of a possible lower state, with a gap or unpaired spins, though true metals can get that warning too. None was searched for. For a field along at least one axis, the Hall coefficient's sign depends on the scattering. In r²SCAN its bands' parts of the mean Hall coefficient for equal paths nearly cancel, so unequal scattering could change even its sign. In PBEsol the Hall tensor's terms change sharply with energy, which our row of energies may not resolve, so at 295 K it may be 10% off or more. ", "r²SCAN": 1.29, "PBEsol": 1.49, "LAK": 1.38, "HSE06": 0.886, "r²SCAN with spin–orbit coupling": 2.68}], "agreement": {"margin": 0.05, "all methods": {"on_each_member's_sign": {"agree": 6, "disagree": 2}, "on_each_pair's_order": {"agree": 19, "disagree": 9}}, "PBEsol against r²SCAN": {"on_each_member's_sign": {"agree": 7, "disagree": 1}, "on_each_pair's_order": {"agree": 26, "disagree": 2}, "mean_difference": 0.0178, "mean_absolute_difference_as_percent_of_the_mean_size": 20.5, "mean_absolute_difference_in_changes_between_members_as_percent_of_their_mean_size": 29.1}, "LAK against r²SCAN": {"on_each_member's_sign": {"agree": 8, "disagree": 0}, "on_each_pair's_order": {"agree": 27, "disagree": 1}, "mean_difference": 0.108, "mean_absolute_difference_as_percent_of_the_mean_size": 16.3, "mean_absolute_difference_in_changes_between_members_as_percent_of_their_mean_size": 20.6}, "HSE06 against r²SCAN": {"on_each_member's_sign": {"agree": 8, "disagree": 0}, "on_each_pair's_order": {"agree": 24, "disagree": 4}, "mean_difference": 0.0388, "mean_absolute_difference_as_percent_of_the_mean_size": 26.4, "mean_absolute_difference_in_changes_between_members_as_percent_of_their_mean_size": 35.2}, "r²SCAN with spin–orbit coupling against r²SCAN": {"on_each_member's_sign": {"agree": 7, "disagree": 1}, "on_each_pair's_order": {"agree": 24, "disagree": 4}, "mean_difference": 0.767, "mean_absolute_difference_as_percent_of_the_mean_size": 44.5, "mean_absolute_difference_in_changes_between_members_as_percent_of_their_mean_size": 49.2}}}, {"quantity": "the mean weak-field Hall coefficient at 295 K, for equal relaxation times, in 1e-10 m³/C", "methods_and_checks": ["Plane-wave PAW DFT, on perfect crystals at zero pressure, some of which may really be disordered, or stable only at another pressure or temperature. The main method is r²SCAN. Every method takes the main one's 0 K lattice. The transport is semiclassical, and the scattering isn't calculated: all states are assumed to have equal times. The mean is a third of the Hall tensor's trace, and is negative for electrons. Our Hall coefficients missed their lab check, which was fixed beforehand for equal paths. In 15 nonmagnetic compounds at room temperature, two of them silicides and none an aluminide, the main method's differed from the measured ones by a median 59%, with one sign wrong, and 5 of 14 elements' signs were wrong too. For equal times the compounds' differed by 57%, with no sign wrong. With the phonons' own scattering they differed by 39%, with no sign wrong, in the 14 that gave a value. Most of the measurements are of films or were read off figures, and three doubtful ones were left out. Other studies of three of our worst misses, which we looked for only afterwards, differ from those used by up to tenfold and lie nearer to ours, so these figures may overstate our errors up to twofold."], "members": [{"member": "CaAu5 (F-43m)", "r²SCAN": -4.86, "PBEsol": -4.92, "LAK": -4.4, "HSE06": -5.22, "r²SCAN with spin–orbit coupling": -5.48}, {"member": "CaAu2 (Imma)", "r²SCAN": -2.36, "PBEsol": -2.62, "LAK": -2.24, "HSE06": -2.41, "r²SCAN with spin–orbit coupling": -2.51}, {"member": "Ca3Au4 (R-3)", "note": "In HSE06 the program warned of a possible lower state, with a gap or unpaired spins, though true metals can get that warning too. None was searched for. In r²SCAN its bands' parts of the mean Hall coefficient for equal paths nearly cancel, so unequal scattering could change even its sign.", "r²SCAN": -3.18, "PBEsol": -3.71, "LAK": -3.04, "HSE06": -2.48, "r²SCAN with spin–orbit coupling": -3.32}, {"member": "CaAu (Cmcm)", "note": "For a field along at least one axis, the Hall coefficient's sign depends on the scattering.", "r²SCAN": 0.003, "PBEsol": -0.013, "LAK": -0.031, "HSE06": -0.115, "r²SCAN with spin–orbit coupling": -0.026}, {"member": "Ca5Au4 (P2_1/c)", "note": "In HSE06 the program warned of a possible lower state, with a gap or unpaired spins, though true metals can get that warning too. None was searched for. In r²SCAN its bands' parts of the mean Hall coefficient for equal paths nearly cancel, so unequal scattering could change even its sign. In r²SCAN with spin–orbit coupling the Hall tensor's terms change sharply with energy, which our row of energies may not resolve, so at 295 K it may be 10% off or more.", "r²SCAN": -3.09, "PBEsol": -4.01, "LAK": -3.12, "HSE06": -2.41, "r²SCAN with spin–orbit coupling": -3.0}, {"member": "Ca5Au3 (I4/mcm)", "note": "In HSE06 the program warned of a possible lower state, with a gap or unpaired spins, though true metals can get that warning too. None was searched for. For a field along at least one axis, the Hall coefficient's sign depends on the scattering.", "r²SCAN": -8.22, "PBEsol": -7.44, "LAK": -7.49, "HSE06": -8.64, "r²SCAN with spin–orbit coupling": -8.83}, {"member": "Ca5Au2 (C2/c)", "note": "In HSE06 the program warned of a possible lower state, with a gap or unpaired spins, though true metals can get that warning too. None was searched for. In r²SCAN its bands' parts of the mean Hall coefficient for equal paths nearly cancel, so unequal scattering could change even its sign.", "r²SCAN": -0.469, "PBEsol": 0.041, "LAK": -0.875, "HSE06": -1.37, "r²SCAN with spin–orbit coupling": -0.554}, {"member": "Ca3Au (Pnma)", "note": "In HSE06 the program warned of a possible lower state, with a gap or unpaired spins, though true metals can get that warning too. None was searched for. For a field along at least one axis, the Hall coefficient's sign depends on the scattering. In r²SCAN its bands' parts of the mean Hall coefficient for equal paths nearly cancel, so unequal scattering could change even its sign. In PBEsol the Hall tensor's terms change sharply with energy, which our row of energies may not resolve, so at 295 K it may be 10% off or more. ", "r²SCAN": 4.75, "PBEsol": 4.96, "LAK": 3.99, "HSE06": 3.46, "r²SCAN with spin–orbit coupling": 5.85}], "agreement": {"margin": 0.05, "all methods": {"on_each_member's_sign": {"agree": 6, "disagree": 0, "too_close_to_tell": 2}, "on_each_pair's_order": {"agree": 25, "disagree": 2, "too_close_to_tell": 1}}, "PBEsol against r²SCAN": {"on_each_member's_sign": {"agree": 6, "disagree": 0, "too_close_to_tell": 2}, "on_each_pair's_order": {"agree": 26, "disagree": 2}, "mean_difference": -0.0357, "mean_absolute_difference_as_percent_of_the_mean_size": 12.2, "mean_absolute_difference_in_changes_between_members_as_percent_of_their_mean_size": 15.0}, "LAK against r²SCAN": {"on_each_member's_sign": {"agree": 7, "disagree": 0, "too_close_to_tell": 1}, "on_each_pair's_order": {"agree": 27, "disagree": 1}, "mean_difference": 0.0275, "mean_absolute_difference_as_percent_of_the_mean_size": 10.0, "mean_absolute_difference_in_changes_between_members_as_percent_of_their_mean_size": 12.4}, "HSE06 against r²SCAN": {"on_each_member's_sign": {"agree": 7, "disagree": 0, "too_close_to_tell": 1}, "on_each_pair's_order": {"agree": 27, "disagree": 0, "too_close_to_tell": 1}, "mean_difference": -0.22, "mean_absolute_difference_as_percent_of_the_mean_size": 16.8, "mean_absolute_difference_in_changes_between_members_as_percent_of_their_mean_size": 18.7}, "r²SCAN with spin–orbit coupling against r²SCAN": {"on_each_member's_sign": {"agree": 7, "disagree": 0, "too_close_to_tell": 1}, "on_each_pair's_order": {"agree": 28, "disagree": 0}, "mean_difference": -0.0555, "mean_absolute_difference_as_percent_of_the_mean_size": 10.5, "mean_absolute_difference_in_changes_between_members_as_percent_of_their_mean_size": 12.9}}}, {"quantity": "the transverse magnetoresistance at 295 K, in 10 T and for a path of 10 nm, in %", "methods_and_checks": ["Plane-wave PAW DFT, on perfect crystals at zero pressure, some of which may really be disordered, or stable only at another pressure or temperature. The main method is r²SCAN. Every method takes the main one's 0 K lattice. The transport is semiclassical, and the scattering isn't calculated: all states are assumed to have equal paths. It's a mean over three axes at right angles, and has no lab check."], "members": [{"member": "CaAu5 (F-43m)", "r²SCAN": 1.9, "PBEsol": 1.8, "LAK": 1.9, "HSE06": 2.0, "r²SCAN with spin–orbit coupling": 1.8}, {"member": "CaAu2 (Imma)", "r²SCAN": 2.5, "PBEsol": 2.5, "LAK": 2.5, "HSE06": 2.6, "r²SCAN with spin–orbit coupling": 2.3}, {"member": "Ca3Au4 (R-3)", "note": "In HSE06 the program warned of a possible lower state, with a gap or unpaired spins, though true metals can get that warning too. None was searched for.", "r²SCAN": 4.2, "PBEsol": 4.4, "LAK": 3.9, "HSE06": 4.7, "r²SCAN with spin–orbit coupling": 3.5}, {"member": "CaAu (Cmcm)", "r²SCAN": 1.1, "PBEsol": 1.1, "LAK": 1.1, "HSE06": 1.4, "r²SCAN with spin–orbit coupling": 1.4}, {"member": "Ca5Au4 (P2_1/c)", "note": "In HSE06 the program warned of a possible lower state, with a gap or unpaired spins, though true metals can get that warning too. None was searched for.", "r²SCAN": 4.9, "PBEsol": 5.0, "LAK": 4.7, "HSE06": 5.1, "r²SCAN with spin–orbit coupling": 3.7}, {"member": "Ca5Au3 (I4/mcm)", "note": "In HSE06 the program warned of a possible lower state, with a gap or unpaired spins, though true metals can get that warning too. None was searched for.", "r²SCAN": 6.4, "PBEsol": 6.4, "LAK": 6.7, "HSE06": 6.9, "r²SCAN with spin–orbit coupling": 4.3}, {"member": "Ca5Au2 (C2/c)", "note": "In HSE06 the program warned of a possible lower state, with a gap or unpaired spins, though true metals can get that warning too. None was searched for.", "r²SCAN": 4.7, "PBEsol": 4.4, "LAK": 5.0, "HSE06": 5.4, "r²SCAN with spin–orbit coupling": 3.8}, {"member": "Ca3Au (Pnma)", "note": "In HSE06 the program warned of a possible lower state, with a gap or unpaired spins, though true metals can get that warning too. None was searched for.", "r²SCAN": 5.8, "PBEsol": 5.7, "LAK": 5.9, "HSE06": 6.0, "r²SCAN with spin–orbit coupling": 5.7}], "agreement": {"margin": 0.01, "all methods": {"on_each_member's_sign": {"agree": 8, "disagree": 0}, "on_each_pair's_order": {"agree": 25, "disagree": 2, "too_close_to_tell": 1}}, "PBEsol against r²SCAN": {"on_each_member's_sign": {"agree": 8, "disagree": 0}, "on_each_pair's_order": {"agree": 27, "disagree": 0, "too_close_to_tell": 1}, "mean_difference": -0.025, "mean_absolute_difference_as_percent_of_the_mean_size": 2.5, "mean_absolute_difference_in_changes_between_members_as_percent_of_their_mean_size": 7.5}, "LAK against r²SCAN": {"on_each_member's_sign": {"agree": 8, "disagree": 0}, "on_each_pair's_order": {"agree": 27, "disagree": 1}, "mean_difference": 0.025, "mean_absolute_difference_as_percent_of_the_mean_size": 3.8, "mean_absolute_difference_in_changes_between_members_as_percent_of_their_mean_size": 10.9}, "HSE06 against r²SCAN": {"on_each_member's_sign": {"agree": 8, "disagree": 0}, "on_each_pair's_order": {"agree": 27, "disagree": 1}, "mean_difference": 0.325, "mean_absolute_difference_as_percent_of_the_mean_size": 8.3, "mean_absolute_difference_in_changes_between_members_as_percent_of_their_mean_size": 11.2}, "r²SCAN with spin–orbit coupling against r²SCAN": {"on_each_member's_sign": {"agree": 8, "disagree": 0}, "on_each_pair's_order": {"agree": 26, "disagree": 2}, "mean_difference": -0.625, "mean_absolute_difference_as_percent_of_the_mean_size": 17.8, "mean_absolute_difference_in_changes_between_members_as_percent_of_their_mean_size": 39.2}}}]}